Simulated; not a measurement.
{"formula": "Ce3EuO4Br4", "space_group": "P4mm", "property": "band gap", "method": {"name": "HSE06, without phonons or spin–orbit coupling", "program": "dft", "known_error": "In our tests HSE06 gave no result for about one crystal in 500."}, "notes": ["The remaining notes are on the crystal's structure and ground state.", "r²SCAN leaves the 4f electron of trivalent Ce at the Fermi level, which can make an insulator a metal. A partly filled 4f shell has several states in r²SCAN, and a calculation can end in one that is up to 0.1 eV per atom above the lowest. r²SCAN puts Eu's filled 4f levels too high, which narrows the gap of a compound of divalent Eu or closes it, and its volume can be 5% too small. It also binds trivalent Eu too weakly, by about 0.6 eV for each Eu atom beyond its usual error, in our test against measurement.", "Without a U, r²SCAN+rVV10 can turn an insulating oxide or halide with moments into a metal.", "r²SCAN+rVV10 can give a metal moments that are too large, or that the real one lacks, and can choose the wrong order."], "caution": "The crystal's structure or ground state is in some doubt; see the notes after the results.", "structure": {"cell": {"a": 4.056, "c": 14.866}, "sites": [["Ce", "1a", 0, 0, 0], ["Ce", "1a", 0, 0, 0.4921], ["Ce", "1b", 0.5, 0.5, 0.6539], ["Eu", "1b", 0.5, 0.5, 0.1552], ["O", "2c", 0.5, 0, 0.0695], ["O", "2c", 0.5, 0, 0.5728], ["Br", "1a", 0, 0, 0.2525], ["Br", "1a", 0, 0, 0.7505], ["Br", "1b", 0.5, 0.5, 0.3947], ["Br", "1b", 0.5, 0.5, 0.8901]], "relaxed_in": "r²SCAN+rVV10", "starting_structure": "a calculated one, made by putting other elements into a structure from the Materials Project or the Crystallography Open Database and relaxing it with the learned potential PET-OMat"}, "values": {"band_gap_eV": null}, "ground_state": {"method": "r²SCAN+rVV10", "program": "dft", "energy_above_hull_meV_per_atom": 0, "band_gap_eV": 0.0, "magnetic_order": "antiferromagnetic"}, "notes_on_the_results": {"notes": ["HSE06 gave no result. The electrons did not reach self-consistency.", "The remaining notes are on the crystal's structure and ground state.", "The crystal's strongest bonds, judged by their lengths, formed layers before its relaxation, and now form a three-dimensional network.", "Its Eu has a moment of about 6 μB, which marks it as trivalent, or nearly so. The real trivalent ion has no moment in its ground state, since its orbital moment, which is left out here, cancels its spin. r²SCAN+rVV10 also puts its one empty majority-spin 4f level at or just above the Fermi level, which closes any real gap or makes it far too narrow.", "The ground state's Fermi level lies less than 0.1 eV below a gap of about 0.5 eV, with 2 holes between them for every 24 atoms."]}, "run_times": {"this_property": ["HSE06 single point with band energies, with its SCF unconverged, 2 runs (24 atoms, 32 k-points, bands at 5 k-points, spin-polarised): 4.0 to 7.9 min each on 32 vCPUs (Intel Xeon).", "PBEsol+U single point, with its SCF unconverged, 2 runs (24 atoms, 6 k-points, spin-polarised): 10 to 13 min each on 4 vCPUs (Intel Xeon).", "PBEsol+U single point, with its SCF unconverged (24 atoms, 6 k-points, spin-polarised): 14 min on 16 vCPUs (Intel Xeon).", "HSE06 single point, with its SCF unconverged, 2 runs (24 atoms, 32 k-points, spin-polarised): 4.3 to 8.9 min each on 32 vCPUs (Intel Xeon).", "Together these used 19 vCPU-hours."]}}